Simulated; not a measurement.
{"formula": "Mg5Pd4Ag", "space_group": "P4/mmm", "property": "optical response and colour of a metal", "method": {"name": "r²SCAN", "program": "dft", "known_error": "In our tests on 21 metals, its reflectance near 633 nm missed the measured one by 4 percentage points in the median, but by 19 to 28 in copper, TiN and AuAl₂, and in an earlier test by 38 in VN."}, "notes": ["The spectrum is that of independent particles, without local fields or spin–orbit coupling. The free electrons' damping isn't calculated, but taken as 0.1 eV. The transitions between bands are smeared by 0.1 eV, and their lifetimes, which would smooth peaks and dips, are left out.", "A reflectance is a flat surface's at normal incidence, and the colour is that of its mirror reflection in daylight. They and ε are means over polarisations. The film is free-standing and has that mean ε, and the sunlight is AM1.5G. The sphere is far smaller than the wavelength, and a value for a range is a mean over photon energy. The dip is the lowest clear local minimum from 390 to 750 nm, and its place is only rough.", "The lowest plasmon is taken as the first energy at which ε₁ rises through zero with an ε₂ under 2, or under 5 if that zero is sharp. The strongest peak of energy loss can lie far higher. Over 8 eV ε₁ often grazes zero, so the plasmon can be many eV wide, and another zero could have counted. Its energy hasn't been tested against measurement."], "structure": {"cell": {"a": 3.141, "c": 16.386}, "sites": [["Mg", "1a", 0, 0, 0], ["Mg", "2g", 0, 0, 0.1945], ["Mg", "2g", 0, 0, 0.3888], ["Pd", "2h", 0.5, 0.5, 0.0968], ["Pd", "2h", 0.5, 0.5, 0.2917], ["Ag", "1d", 0.5, 0.5, 0.5]], "relaxed_in": "r²SCAN", "starting_structure": "a calculated one from the Alexandria database"}, "values": {"unscreened_plasma_energy_of_free_electrons_eV": 6.82, "least_unscreened_plasma_energy_over_polarisations_eV": 6.37, "polarisation_of_plasmon_and_onset": "none, as they are those of the mean ε", "lowest_plasmon_eV": 13.89, "interband_onset_eV": null, "reflectance_percent": {"450 nm": 57, "550 nm": 67, "633 nm": 79, "650 nm": 81}, "permittivity_at_633_nm": {"ε1": -12, "ε2": 5.7}, "dip_in_reflectance": {"wavelength_nm": 480, "reflectance_percent": 54}, "interband_ε2": {"0.5 eV": 80, "0.75 eV": 38, "1 eV": 17, "1.25 eV": 8.5, "1.5 eV": 5.7, "2 eV": 5.2, "3 eV": 5.8, "5 eV": 3.8}, "plasmonic_quality_−ε1/ε2_at_633_nm": 2.1, "colour_CIELAB": {"L*": 86, "a*": 6, "b*": 10, "C*": 12}, "sunlight_absorbed_by_an_opaque_piece_percent": 21, "daylight_through_a_10_nm_film_percent": 47, "width_of_hyperbolic_range_eV": 0.0, "absorption_of_a_small_sphere_in_water_um2_per_um3": {"400 to 700 nm": 31, "700 to 1350 nm": 1.8}, "mean_interband_ε2_from_800_to_2500_nm": 25}, "ground_state": {"method": "r²SCAN", "program": "dft", "energy_above_hull_meV_per_atom": 0, "magnetic_order": "none"}, "notes_on_the_results": {"notes": ["The free electrons' plasma energy is 6.82 eV (7.0 across c and 6.4 along c). The mean ε₁ first rises through zero at 7.06 eV, but with an ε₂ of 2.0 that is too damped to count as a plasmon. With such a loss a zero counts only if its width is under a fifth of its energy, and this one's width is 3.90 eV. The lowest zero that is sharp, or has little loss, is the plasmon at 13.89 eV. By axis, the lowest plasmons are: none under 8 eV (a zero at 7.06 eV is too damped) across c and 7.06 eV along c.", "Up to 8 eV, the mean ε₂ of the transitions between bands has a local peak of 7.9 at 2.7 eV. It is already over 1 at 0.3 eV, the lowest energy that is looked at, so no onset is given. A clear window, in which it stays under 1 just above the plasmon, is looked for only where the plasmon lies under 5 eV.", "At 633 nm, depending on the polarisation, it reflects 77% across c and 83% along c, a contrast of 6 points.", "The absorption of a small sphere of it in water has no strong, clear peak between 0.5 and 5 eV, but rises to 114 μm² per μm³ by 5 eV. The sphere's plasmon needs ε₁ near −3.5 and a small ε₂."]}, "run_times": {"this_property": ["r²SCAN single point with independent-particle optics (10 atoms, 392 k-points, 144 bands, k·p interpolation between the k-points): 2.1 min on 4 vCPUs (AMD EPYC)."]}}